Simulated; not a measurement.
{"formula": "GdAlO3", "space_group": "Pnma", "property": "the electronic and static permittivities, Born charges and optical vibrations at Γ", "method": {"name": "the dielectric response, starting from the crystal as relaxed in r²SCAN+D4", "program": "our DFT code", "run_in": "PBEsol", "as_run": ["Perturbation theory here doesn't take r²SCAN+D4 with spin, so the crystal was relaxed again in PBEsol. Its cell is then 0.2% larger, and its gap on the k-mesh is 3.49 eV."], "in_general": "Perturbation theory gives the electronic permittivity and Born charges, without dispersion corrections. Where it can't take the ground state's functional, the crystal is relaxed in another. Harmonic vibrations give the ions' part. Against measurements, r²SCAN's electronic permittivity was typically 5% off (HSE06's 2%), at worst 31% high or 66% low, and the top frequency 3%. Across 120 crystals, r²SCAN's static permittivity was typically 4% off below 20, and 21% above. Our DFT code gives the electrons' response and force constants. A repeat uses VASP. Our own scripts take slopes where VASP gives only forces or Berry phases, impose symmetry and sum rules, find the modes, and apply Gonze and Lee's formulas.", "caveats": ["In our tests on other crystals, without a U, PBEsol's electronic permittivity was typically 10% above measurement, and more at narrow gaps."]}, "notes": ["Our DFT code calculated the response to a field and the vibrations at Γ by perturbation theory in PBEsol, for the relaxed crystal, in its magnetic order."], "structure": {"cell": {"a": 5.292, "b": 7.426, "c": 5.236}, "sites": [["Gd", "4c", 0.039, 0.25, 0.4912], ["Al", "4a", 0, 0, 0], ["O", "4c", 0.4853, 0.25, 0.5739], ["O", "8d", 0.2151, 0.5393, 0.7155]], "relaxed_in": "r²SCAN+D4", "starting_structure": "a measured one from the Crystallography Open Database"}, "values": {"electronic_permittivity": 4.57, "static_permittivity": 19.9, "refractive_index": 2.138, "birefringence": 0.034, "lowest_optical_vibration_at_Γ_in_cm⁻¹": 95, "highest_vibration_at_Γ_without_the_longitudinal_shift_in_cm⁻¹": 723, "highest_vibration_at_Γ_with_the_longitudinal_shift_in_cm⁻¹": 725}, "notes_on_the_results": {"notes": ["Perturbation theory here doesn't take r²SCAN+D4 with spin, so the crystal was relaxed again in PBEsol. Its cell is then 0.2% larger, and its gap on the k-mesh is 3.49 eV. In our tests on other crystals, without a U, PBEsol's electronic permittivity was typically 10% above measurement, and more at narrow gaps.", "Electronic permittivity ε∞, with the ions held: 4.57 along a, 4.50 along b and 4.64 along c, with a mean of 4.57. Well below the gap and above the vibrations, the mean gives a refractive index of 2.138, and the birefringence is 0.034.", "Born charges in e, as means over directions: Gd +4.11, Al +2.98, O1 −2.37 (principal values −2.67, −2.34 and −2.10), O2 −2.36.", "Static permittivity, with the ions free and the cell held: 20.1 along a, 19.1 along b and 20.5 along c, with a mean of 19.9. Of the 15.3 that the ions add to the mean, 3.39 comes from the vibration at 202 cm⁻¹ (kinetic energy 51% O, 31% Gd and 18% Al), 3.23 from that at 198 cm⁻¹ (54% O, 30% Gd and 16% Al) and 3.14 from that at 204 cm⁻¹ (48% O, 33% Gd and 18% Al). The lowest vibration that adds 0.1 or more is at 127 cm⁻¹ (90% Gd), and adds 0.26. The polar vibrations' mean frequency, weighted by what each adds and taken over inverse squares, is 231 cm⁻¹.", "Optical vibrations at Γ, without the longitudinal shift, run from 95 to 723 cm⁻¹, and number 57. The lowest one's kinetic energy is 95% Gd, and the highest one's 100% O. With the field that a long polar wave brings, the highest frequency in any direction is 725 cm⁻¹, and that vibration's kinetic energy is 65% O and 34% Al."]}, "run_times": {"this_calculation": ["Our DFT code, PBEsol single point, 2 runs (20 atoms, spin-polarised): 40 s (54 k-points) and 1.9 min (200 k-points) on 4 vCPUs (Intel Xeon).", "Our DFT code, PBEsol relaxation (20 atoms, 54 k-points, spin-polarised, 7 steps): 48 s on 16 vCPUs (AMD EPYC).", "Our DFT code, PBEsol single point with band energies, 3 runs (20 atoms, 200 k-points, spin-polarised): from 18 s (bands at 21 k-points) to 53 s (bands at 81 k-points) on 16 vCPUs, summing to 90 s.", "Our DFT code, PBEsol DFPT Γ-point phonons, permittivity and Born charges with their ground state (20 atoms, 54 k-points, 96-point k-mesh for the field's response in a reduced basis, spin-polarised): 7.0 min on 16 vCPUs (AMD EPYC).", "Together these used 2.6 vCPU-hours."]}}